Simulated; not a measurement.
{"formula": "AgZnInTe3", "space_group": "Cm", "property": "Pockels effect", "method": {"name": "r²SCAN perturbation theory for χ⁽²⁾, the Raman tensors and the Born charges, and r²SCAN+rVV10 finite displacements for the vibrations at Γ, in a clamped cell at 0 K and at low optical frequency", "program": "The DFT code, with our own scripts for combining those by Veithen, Gonze and Ghosez's formula", "known_error": "The error of these figures isn't known, since our tests against measurement counted no such run."}, "notes": ["The values leave out spin–orbit coupling.", "The remaining notes are on the crystal's structure and ground state.", "r²SCAN+rVV10 puts Cu's and Ag's filled d levels too high, so such a compound's gap is typically 0.6 to 1.1 eV too narrow, and can close.", "With spin–orbit coupling a gap in r²SCAN+rVV10 is usually too narrow, so it needn't be nearer the real one than the gap without."], "caution": "Some of these results are doubtful; see the notes after them.", "values": {"largest_r_pm_per_V": null, "largest_n3r_pm_per_V": null, "largest_n3r_over_the_permittivity_along_the_field_pm_per_V": null}, "structure": {"cell": {"a": 14.823, "b": 4.45, "c": 6.367, "beta": 115.52}, "sites": [["Ag", "2a", 0, 0, 0], ["Zn", "2a", 0.3389, 0, 0.3382], ["In", "2a", 0.6688, 0, 0.6552], ["Te", "2a", 0.1746, 0, 0.9364], ["Te", "2a", 0.4945, 0, 0.2489], ["Te", "2a", 0.8377, 0, 0.5656]], "relaxed_in": "r²SCAN+rVV10", "starting_structure": "a calculated one, made by putting other elements into a structure from the Materials Project or the Crystallography Open Database and relaxing it with the learned potential PET-OMat"}, "ground_state": {"method": "r²SCAN+rVV10", "program": "dft", "energy_above_hull_meV_per_atom": 14, "magnetic_order": "none"}, "notes_on_the_results": {"notes": ["This run failed a check, so its figures are only in these notes, as calculated, and aren't given as values. In r²SCAN+rVV10 the least direct gap is only 0.57 eV, under our limit of 0.7 eV, below which a response of third order depends strongly on the gap, and may not be converged.", "The electrons' response keeps r²SCAN's own gap, which is about 0.6 eV on its k-mesh, though a mesh can miss the band edges. The cell is clamped, as above its acoustic resonances, so the part that a piezoelectric strain adds is left out.", "r in pm/V, with its electrons' and its ions' parts in brackets, and x along a, y along b and z normal to both: r₂₃ = −6.58 (−5.77, −0.80), r₁₁ = −6.56 (−6.24, −0.32), r₄₂ = −6.13 (−5.64, −0.49), r₃₁ = +4.66 (+3.93, +0.72), r₅₃ = +4.31 (+3.97, +0.35), r₅₁ = +3.45 (+3.22, +0.23), and the other independent entries are smaller.", "The largest coefficient for any polarisation of the light and direction of the field is 7.81 pm/V, for light polarised at θ = 57° from z and φ = 103° from x, and a field at θ = 53° from z and φ = 105° from x. The clamped permittivity along that field is 11.8.", "Of that coefficient, taken as positive, the electrons give +6.97 pm/V and the ions +0.83. The ions' largest parts come from the vibrations at 137 cm⁻¹ (+0.43 pm/V, with its kinetic energy 54% on Te and 45% on Ag), 125 cm⁻¹ (−0.38 pm/V, with 66% on Te and 29% on Ag) and 152 cm⁻¹ (−0.31 pm/V, with 54% on Te and 45% on In).", "The electrons' refractive index n at low frequency is 3.004 for light polarised along b; 3.026 at θ = 79° from z and φ = 0° from x; 3.040 at θ = 11° from z and φ = 180° from x (x lies along a, and z is normal to a and b). A field E changes the refractive index n by −n³rE/2.", "The product n³r reaches 214 pm/V, for about the same light and field as r.", "The ratio of n³r to the clamped permittivity along the field reaches 18.6 pm/V, for light polarised at θ = 77° from z and φ = 180° from x, and a field at θ = 81° from z and φ = 180° from x. There n is 3.028, the clamped permittivity is 11.3, and r is 7.61 pm/V, of which the electrons give +7.28 pm/V and the ions +0.33. The ions' largest parts come from the vibrations at 172 cm⁻¹ (−0.61 pm/V, with its kinetic energy 46% on Te, 42% on In and 12% on Zn) and 125 cm⁻¹ (+0.45 pm/V, with 66% on Te and 29% on Ag)."]}, "run_times": {"this_property": ["r²SCAN DFPT Raman tensors and χ⁽²⁾ with their ground state (6 atoms, 100 k-points, 847-point k-mesh for the density and further k-points of its own for the field's response): 44 s on one H100 GPU.", "r²SCAN+rVV10 finite-difference Γ-point phonons with their ground state (6 atoms, 192 k-points): 8 s on one H100 GPU.", "r²SCAN DFPT permittivity and Born charges with their ground state (6 atoms, 192 k-points, further k-points of its own for the field's response): 6 s on one H100 GPU.", "Together these used 58 s of an H100."]}}